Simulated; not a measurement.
{"material": "amorphous SiO₂/largely crystalline HfO₂ with an oxide layer of 75% Ho and 25% Ge", "family": "dipole layers between amorphous silica and largely crystalline hafnia", "design": {"dopant": "Ho", "codopant": "Ge", "share": 25}, "added_cations_1e14_per_cm2": {"Ge": 1.81, "Ho": 5.44}, "method": "Learned potentials made this structure. NEP89 quenched the two films, and PET-MAD relaxed them, and then, with every mass set to 25 u, melted the middle of the stack at 5000 K, held it at 3200 K for 4.5 ps, cooled it to 1400 K in 9 ps and then to 100 K, and relaxed it. r²SCAN in our DFT code at 500 eV (PAW, Γ point, dipole correction) then relaxed it for up to 12 steps, towards 0.12 eV/Å. Atoms tagged 0 stayed where the potentials put them, and those tagged 2 moved as one body. The undoped stacks' and crystalline oxides' values were calculated beforehand in our DFT code, with the same PAW files. A threshold shift is the vacuum step of a blank, which is the same stack with a layer of HfO₂, less this stack's. The learned potential is poor for open 4f shells, so it melted Y in place of Ho, and only the DFT relaxation tells the two apart. There Ho is trivalent, with its 4f electrons held in the core, so their levels are left out of the gap.", "check_against_measurements": "This method missed its check: for six elements, differences between mean shifts were 0.32 V off, where 0.25 was allowed and predicting no change gives 0.44. That supports a large change's direction, and not its size. The other quantities are unchecked. No measured shift was compared for Ge. No measured shift was compared for Ho.", "limits": "There is no silicon channel, gate metal or fixed charge, and the layer was put at the interface by hand. The potentials have no explicit long-range electrostatics. PET-MAD's energies favour large dipoles more than r²SCAN's do, so it probably exaggerates differences between layers. The slab's free faces can set its gap. The melt's height is fixed by an assumed volume for each oxide, which the added thickness mostly repeats.", "note": "This is one small glass. Its step scatters from glass to glass by 0.6 to 1.2 V, depending on the layer, so only the mean of many is a prediction. A state's shares are as our DFT code divides it among the atoms, and another division would give other shares.", "caution": "Some of these results are doubtful; see the notes after them.", "zero_of_the_shifts": "The blank only adds HfO₂ to HfO₂, which should shift nothing, yet its vacuum step lies 0.26 ± 0.05 V from that of the stack with no layer, for an unknown cause. So the zero of these shifts is unsure by about that much, and those from the blank were mostly more negative than the measured ones.", "threshold_shift_of_all_cells_V": {"mean": -0.332, "standard_error": 0.077, "cells": 127, "mean_from_the_stack_with_no_layer": -0.067}, "r2SCAN": {"vacuum_step_hafnia_less_silica_eV": -2.53, "slab_gap_eV": 3.754, "highest_filled_state_shares": {"O": 0.95, "Si": 0.03, "Hf": 0.0, "Ho": 0.02, "Ge": 0.0}, "lowest_empty_state_shares": {"O": 0.39, "Si": 0.0, "Hf": 0.61, "Ho": 0.0, "Ge": 0.0}, "threshold_shift_V": 0.886, "largest_force_left_eV_per_angstrom": 0.085, "dopants": {"Ge": {"effective_coordination_number": 4.35, "oxygen_bond_angstrom": 1.809, "share_of_its_oxygens_on_Si": 0.22, "share_of_its_oxygens_on_Hf": 0.56}, "Ho": {"effective_coordination_number": 5.21, "oxygen_bond_angstrom": 2.242, "share_of_its_oxygens_on_Si": 0.25, "share_of_its_oxygens_on_Hf": 0.62}}, "Si_O_Si_bridges": 44, "oxygens_on_one_Si": 8, "O_O_bonds": 0}, "structure_from_the_learned_potentials": {"cell_angstrom": [10.5, 10.5, 29.0], "elements": "O O O O O O Si Si Si O O O Si O Si Si Si Si O O O O O Si O O O Si O O Si O O O Si O O O Si O O Si O O O O O Si Si O Si O O O O O Si O O Si O Si O Si Si Si O O Si O O O O Hf Hf O Hf Hf O O Hf O O O Hf O O O O O O O Hf O Hf O O O O O Hf Hf O O O Hf Hf Hf O Hf O Hf O O O Hf O Hf O O O O O Hf O O O O O Hf O O Hf O Hf O O O Hf O O Hf Hf O O O Ho O O O Ho Ho O O O Ho O Ho O Ge O O Ho Ge O", "tags": "110011000000110100011000011101011011011011000001000010111000010101010111122221121222212121222121212221222112111121121212212111122212111111112212111111111111111111111", "positions_angstrom": [[10.27, 5.738, 12.471], [2.233, 5.902, 12.934], [2.245, 6.961, 5.915], [9.739, 0.756, 5.129], [1.818, 0.223, 11.39], [6.94, 10.088, 10.318], [4.377, 3.445, 6.697], [8.325, 4.834, 6.477], [2.793, 5.748, 6.844], [3.972, 4.904, 6.064], [1.731, 2.239, 8.767], [9.006, 8.667, 5.456], [3.328, 0.869, 11.326], [3.425, 8.158, 13.55], [6.05, 4.673, 8.705], [7.9, 0.215, 11.517], [5.438, 9.182, 6.533], [8.047, 7.608, 6.254], [8.058, 1.578, 6.9], [2.934, 2.436, 11.073], [2.791, 4.701, 9.928], [2.16, 9.079, 7.666], [0.265, 2.458, 6.705], [9.608, 6.411, 8.488], [4.755, 3.789, 8.257], [6.949, 3.804, 9.72], [3.328, 7.115, 10.892], [0.654, 9.633, 11.294], [3.973, 8.956, 5.858], [8.521, 4.148, 11.713], [6.451, 1.424, 6.777], [7.89, 1.783, 11.129], [4.331, 2.767, 14.567], [10.213, 9.863, 7.336], [9.868, 4.867, 11.192], [0.502, 3.778, 10.683], [1.187, 9.284, 5.258], [5.329, 5.853, 9.58], [5.564, 3.582, 13.735], [9.506, 5.06, 7.59], [9.501, 5.94, 10.016], [0.827, 5.508, 13.677], [5.422, 9.258, 8.176], [1.712, 4.614, 7.315], [3.032, 2.526, 6.583], [6.487, 8.022, 6.127], [5.645, 2.652, 6.065], [3.682, 6.05, 9.695], [9.346, 2.083, 6.039], [3.34, 6.514, 8.156], [2.411, 8.58, 6.13], [6.914, 4.845, 7.324], [6.954, 3.187, 14.463], [8.411, 7.38, 7.862], [3.553, 1.129, 18.045], [0.37, 9.413, 9.751], [1.977, 3.299, 10.11], [0.404, 7.352, 8.259], [8.251, 6.157, 5.54], [1.647, 2.975, 7.338], [6.047, 0.08, 5.974], [2.608, 7.403, 12.379], [5.942, 1.275, 8.31], [7.272, 3.277, 11.208], [10.173, 9.781, 5.715], [5.663, 10.463, 9.281], [8.738, 3.546, 5.555], [4.32, 0.275, 10.15], [0.667, 8.96, 8.28], [5.926, 3.423, 12.15], [1.204, 8.306, 12.068], [3.987, 0.669, 12.749], [5.611, 1.56, 19.783], [2.123, 4.286, 22.339], [9.12, 4.28, 22.345], [0.371, 0.145, 22.047], [0.377, 6.87, 23.44], [0.166, 7.993, 19.769], [0.758, 6.507, 18.337], [7.374, 5.395, 22.06], [7.306, 2.715, 19.704], [7.374, 0.146, 22.054], [5.626, 5.726, 23.871], [0.356, 2.866, 21.856], [3.873, 1.617, 23.44], [8.97, 6.781, 19.709], [2.121, 0.477, 23.857], [0.658, 1.358, 17.767], [5.62, 2.914, 23.825], [7.189, 1.734, 17.718], [2.132, 8.169, 23.803], [3.89, 8.119, 21.852], [0.368, 1.618, 23.439], [4.78, 10.255, 15.785], [3.881, 6.872, 23.44], [9.052, 1.746, 15.849], [9.127, 8.167, 23.817], [7.419, 4.348, 18.284], [2.127, 5.73, 23.863], [2.115, 2.916, 23.806], [5.627, 9.531, 22.336], [9.339, 5.23, 18.323], [9.123, 0.472, 23.865], [3.876, 0.146, 22.045], [5.631, 8.168, 23.815], [7.424, 8.166, 19.774], [7.541, 3.218, 16.33], [5.626, 4.281, 22.348], [3.529, 6.137, 19.308], [3.708, 2.288, 19.804], [1.962, 1.229, 20.028], [5.379, 5.105, 18.461], [5.618, 0.471, 23.863], [3.929, 8.966, 18.063], [0.468, 3.893, 18.113], [7.37, 1.618, 23.447], [5.968, 6.949, 19.076], [9.122, 9.531, 22.338], [2.128, 8.906, 20.003], [9.13, 5.724, 23.869], [3.881, 2.867, 21.859], [3.742, 5.882, 16.742], [3.878, 5.394, 22.055], [2.079, 10.275, 18.183], [3.884, 3.72, 18.46], [5.603, 4.089, 16.638], [9.058, 1.58, 19.624], [9.114, 2.915, 23.823], [7.369, 2.864, 21.862], [2.125, 9.535, 22.332], [9.112, 9.286, 20.254], [0.373, 5.392, 22.054], [2.275, 4.938, 18.205], [0.164, 9.247, 18.224], [0.396, 2.53, 19.711], [9.243, 4.245, 16.434], [9.033, 9.266, 15.748], [5.688, 9.249, 20.224], [4.085, 7.969, 19.729], [9.235, 4.079, 20.125], [0.371, 8.117, 21.854], [7.379, 6.871, 23.446], [0.46, 2.927, 15.89], [7.38, 8.116, 21.857], [9.662, 10.232, 11.805], [8.82, 6.93, 17.066], [5.466, 0.162, 17.81], [7.436, 9.243, 17.943], [0.956, 1.299, 14.795], [4.911, 5.042, 14.199], [9.138, 0.419, 17.76], [9.396, 0.359, 14.181], [5.765, 4.169, 20.226], [2.026, 3.923, 20.15], [7.577, 0.028, 13.062], [3.24, 0.81, 14.674], [2.051, 9.373, 16.31], [0.371, 7.905, 16.372], [0.655, 3.999, 14.241], [7.754, 8.182, 16.468], [2.414, 3.789, 16.31], [6.289, 7.7, 15.806], [4.15, 8.154, 15.617], [4.063, 4.375, 15.674], [0.654, 6.547, 14.886]]}, "structure_after_r2SCAN": {"cell_angstrom": [10.5, 10.5, 29.0], "elements": "O O O O O O Si Si Si O O O Si O Si Si Si Si O O O O O Si O O O Si O O Si O O O Si O O O Si O O Si O O O O O Si Si O Si O O O O O Si O O Si O Si O Si Si Si O O Si O O O O Hf Hf O Hf Hf O O Hf O O O Hf O O O O O O O Hf O Hf O O O O O Hf Hf O O O Hf Hf Hf O Hf O Hf O O O Hf O Hf O O O O O Hf O O O O O Hf O O Hf O Hf O O O Hf O O Hf Hf O O O Ho O O O Ho Ho O O O Ho O Ho O Ge O O Ho Ge O", "tags": "110011000000110100011000011101011011011011000001000010111000010101010111122221121222212121222121212221222112111121121212212111122212111111112212111111111111111111111", "positions_angstrom": [[10.29, 5.726, 12.486], [2.319, 5.827, 12.718], [2.245, 6.961, 5.915], [9.739, 0.756, 5.129], [1.837, 0.2, 11.441], [6.91, 10.094, 10.317], [4.377, 3.445, 6.697], [8.325, 4.834, 6.477], [2.793, 5.748, 6.844], [3.972, 4.904, 6.064], [1.731, 2.239, 8.767], [9.006, 8.667, 5.456], [3.342, 0.85, 11.288], [3.519, 8.059, 13.452], [6.05, 4.673, 8.705], [7.971, 0.221, 11.414], [5.438, 9.182, 6.533], [8.047, 7.608, 6.254], [8.058, 1.578, 6.9], [2.937, 2.414, 11.066], [2.826, 4.692, 9.93], [2.16, 9.079, 7.666], [0.265, 2.458, 6.705], [9.608, 6.411, 8.488], [4.755, 3.789, 8.257], [7.047, 3.791, 9.605], [3.374, 7.165, 10.795], [0.714, 9.582, 11.278], [3.973, 8.956, 5.858], [8.555, 4.112, 11.658], [6.451, 1.424, 6.777], [8.159, 1.731, 10.86], [4.62, 2.608, 14.439], [10.213, 9.863, 7.336], [9.896, 4.872, 11.177], [0.534, 3.798, 10.669], [1.187, 9.284, 5.258], [5.35, 5.833, 9.602], [5.763, 3.379, 13.473], [9.506, 5.06, 7.59], [9.52, 5.963, 10.026], [0.984, 5.373, 13.531], [5.422, 9.258, 8.176], [1.712, 4.614, 7.315], [3.032, 2.526, 6.583], [6.487, 8.022, 6.127], [5.645, 2.652, 6.065], [3.707, 6.034, 9.667], [9.346, 2.083, 6.039], [3.34, 6.514, 8.156], [2.411, 8.58, 6.13], [6.914, 4.845, 7.324], [7.21, 3.103, 14.15], [8.411, 7.38, 7.862], [3.853, 1.06, 17.658], [0.438, 9.428, 9.742], [1.998, 3.295, 10.1], [0.404, 7.352, 8.259], [8.251, 6.157, 5.54], [1.647, 2.975, 7.338], [6.047, 0.08, 5.974], [2.681, 7.359, 12.276], [5.942, 1.275, 8.31], [7.424, 3.166, 11.025], [10.173, 9.781, 5.715], [5.648, 10.464, 9.263], [8.738, 3.546, 5.555], [4.274, 0.262, 10.078], [0.667, 8.96, 8.28], [6.04, 3.102, 11.903], [1.255, 8.257, 12.058], [4.08, 0.602, 12.659], [5.89, 1.486, 19.437], [2.426, 4.192, 21.949], [9.423, 4.186, 21.956], [0.674, 0.051, 21.658], [0.68, 6.776, 23.051], [0.46, 7.92, 19.383], [1.062, 6.469, 17.985], [7.677, 5.301, 21.671], [7.588, 2.643, 19.322], [7.677, 0.052, 21.665], [5.929, 5.632, 23.482], [0.659, 2.772, 21.467], [4.176, 1.523, 23.05], [9.259, 6.719, 19.333], [2.424, 0.383, 23.468], [0.929, 1.291, 17.484], [5.923, 2.82, 23.435], [7.45, 1.655, 17.396], [2.434, 8.076, 23.414], [4.193, 8.025, 21.462], [0.671, 1.524, 23.05], [5.132, 10.135, 15.529], [4.184, 6.778, 23.05], [9.309, 1.697, 15.617], [9.43, 8.073, 23.428], [7.71, 4.289, 17.945], [2.43, 5.636, 23.474], [2.418, 2.822, 23.417], [5.93, 9.437, 21.946], [9.634, 5.176, 17.929], [9.426, 0.378, 23.475], [4.179, 0.052, 21.656], [5.934, 8.074, 23.425], [7.731, 8.092, 19.382], [7.802, 3.169, 16.0], [5.929, 4.187, 21.958], [3.831, 6.06, 18.948], [4.013, 2.25, 19.409], [2.282, 1.17, 19.676], [5.653, 5.054, 18.092], [5.921, 0.377, 23.473], [4.209, 8.882, 17.714], [0.755, 3.837, 17.732], [7.674, 1.524, 23.058], [6.262, 6.894, 18.68], [9.425, 9.437, 21.948], [2.425, 8.846, 19.653], [9.432, 5.63, 23.479], [4.184, 2.773, 21.469], [4.033, 5.829, 16.403], [4.181, 5.3, 21.666], [2.369, 10.225, 17.884], [4.157, 3.659, 18.046], [5.906, 4.104, 16.28], [9.343, 1.525, 19.268], [9.417, 2.821, 23.433], [7.672, 2.77, 21.472], [2.428, 9.442, 21.942], [9.402, 9.229, 19.856], [0.676, 5.298, 21.665], [2.552, 4.911, 17.811], [0.461, 9.185, 17.852], [0.69, 2.473, 19.334], [9.488, 4.211, 16.071], [9.333, 9.195, 15.369], [5.994, 9.185, 19.829], [4.396, 7.882, 19.358], [9.55, 4.014, 19.751], [0.674, 8.023, 21.465], [7.682, 6.778, 23.057], [0.709, 2.853, 15.602], [7.683, 8.022, 21.467], [9.692, 10.125, 11.734], [9.158, 6.899, 16.708], [5.775, 0.064, 17.525], [7.735, 9.174, 17.554], [1.191, 1.194, 14.605], [5.083, 4.863, 13.81], [9.411, 0.346, 17.456], [9.588, 0.36, 13.941], [6.021, 4.076, 19.847], [2.322, 3.861, 19.767], [7.672, 0.206, 12.974], [3.463, 0.7, 14.604], [2.366, 9.372, 15.99], [0.679, 7.924, 15.987], [0.853, 3.807, 13.893], [8.055, 8.101, 16.083], [2.662, 3.761, 15.952], [6.597, 7.557, 15.453], [4.471, 8.088, 15.378], [4.321, 4.3, 15.349], [0.985, 6.241, 14.882]]}, "notes_on_the_results": {"known_limit": "Where our DFT code holds a lanthanide's 4f shell in the core, it uses pslibrary's PAW files with an added f projector. That projector was set by agreement with VASP, so a repeat in VASP isn't wholly independent. "}, "run_times": ["melt and quench of 2 cells with the learned potential PET-MAD, 64 runs (165 atoms): 2,125 to 6,753 s each on 4 vCPUs (AMD EPYC, Intel Xeon).", "r²SCAN relaxation in our DFT code, 128 runs (165 atoms): 125 to 867 s each on 16 vCPUs (AMD EPYC, Intel Xeon).", "HSE06 single point in our DFT code, 4 runs (165 atoms): 452 to 1,089 s each on 16 vCPUs (AMD EPYC, Intel Xeon)."]}